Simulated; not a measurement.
{"fragment": "cyclo[C(CCH2)CHCH(O)CHCHCH]", "formula": "C8H7O", "face": "Mo(111)", "about": "Part of a network of reactions for the thermal atomic layer deposition of Mo on itself. The slab was cut from the crystal at rev-vdW-DF2's lattice (a = 3.149 Å), and is 9.7 Å thick, with its lowest 50% of atoms held. In rev-vdW-DF2 its surface energy is 8% above that of the lowest face that was tried, (110). In rev-vdW-DF2's tests of this slab with Cl, CO and an adatom, a finer k-mesh than the energies' moved an energy of adsorption by up to 0.03 eV (1.5%), a wider cell (where the site was the same) by 0.010 eV (0.6%), and more held layers by 0.06 eV (3.7%), where the percentages are of those energies' mean size.", "method": "Plane-wave PAW DFT. rev-vdW-DF2 made the structures and vibrations, from starts that learned potentials proposed, and r²SCAN+rVV10, optB88-vdW and RPBE are single points on those structures. optB88-vdW is close kin to rev-vdW-DF2, so their agreement shows little, and RPBE has no dispersion, so it binds large fragments too weakly. A star marks what is adsorbed. Each fragment is alone in its cell on a clean face, where a film that grows is crowded and rough. Energies are electronic, with no zero-point energy unless they say so. The slab is Mo84, with its lowest 42 atoms held, in a cell of 1.20 nm² by 25 Å, with a dipole correction. Its k-mesh is 2×2 shifted for structures and 3×3 shifted for energies, which are extrapolated from a Gaussian smearing of 0.2 eV. Each energy had a search for lower electronic states. rev-vdW-DF2's also tested for a magnet, and the other methods have spin only where it found one. Free molecules and solids were relaxed in rev-vdW-DF2 too, in cells and meshes of their own, and each method has one cutoff for them and the slab. Atoms count as bonded within 1.22 times the sum of their covalent radii plus 0.1 Å, and hollows of different stacking aren't told apart. Wavenumbers are with the slab held still, so by the reduced mass the stretch of a bond to one of its atoms is too low, by up to about half where that atom is much the lighter.", "search": "The learned potential PET-MAD relaxed 112 starts, which were made by docking it at random sites. It then tried 96 changes to the lowest. Another learned potential relaxed 144 more starts. DFT relaxed 5 of the proposed structures.", "known_errors": ["Against 9 binding energies of H, O and small molecules on Ru, Rh and Ir, derived from measurements, the mean absolute error was 0.33 eV (29% of the mean size) in rev-vdW-DF2, 0.49 (43%) in r²SCAN+rVV10, 0.33 (29%) in optB88-vdW and 0.29 (25%) in RPBE. In rev-vdW-DF2, all of them were too strong. RPBE's error is mostly that of NH₃ and two alkanes, which it binds too weakly or not at all. In rev-vdW-DF2, 7 differences between them of over 0.2 eV (0.61 on average) were 25% off, and 100% had the right sign. So rev-vdW-DF2 missed our pass mark (0.2 eV and 25%, with differences under 50% off and 85% right in sign). Trends between faces are barely tested. No measured case had a halogen, a precursor or a large ligand, or was on Mo or a compound.", "A random 75 early fragments were searched again, about three times as hard and from another seed. In rev-vdW-DF2 that found a state over 0.1 eV lower (3% of a mean formation energy) in 6 of them, by at most 0.8 eV. The larger ones among them had had about 50 to 65 starts on PET-MAD, where later ones have 112."], "first_starts_that_became_something_else_on_PET-MAD": {"cyclo[C(CCH2)CHC(O)CHCHCH]* + H*": 14, "cyclo[C(CCH2)CCHCHCH(O)CH]* + H*": 7, "cyclo[C(CCH2)CHCHCHCHCH]* + O*": 6, "[CH2][C][C]1[CH][CH][CH][CH]2[O][CH]12*": 3, "others": 12}, "formation_energy_eV": {"reaction": "8 CH4(g) + H2O(g) → cyclo[C(CCH2)CHCH(O)CHCHCH]* + 13.5 H2(g)", "rev-vdW-DF2": 6.24, "r²SCAN+rVV10": 7.15, "optB88-vdW": 6.24, "RPBE": 9.5, "range": "3.26 eV, 45% of their mean size (0.91 eV without RPBE)", "signs": "agree"}, "in_rev-vdW-DF2": {"bonded": "C to 2 Mo (×2); C to 1 Mo (×5); O to 2 Mo", "bonds_to_the_slab_Å": {"C1–Mo(s)": [2.29, 2.37], "C4–Mo(s)": [2.23, 2.24], "C5–Mo(s)": [2.36], "C6–Mo(s)": [2.33], "C8–Mo(s)": [2.37], "C10–Mo(s)": [2.42], "O14–Mo(s)": [2.13, 2.2], "C15–Mo(s)": [2.43]}, "own_bonds_Å": {"C1–C4": 1.44, "C4–C5": 1.48, "C5–C6": 1.44, "C6–C8": 1.42, "C8–C10": 1.41, "C10–C12": 1.5, "C12–O14": 1.47, "C5–C15": 1.41, "C12–C15": 1.49}, "bader_charge_e": -1.99, "bader_charges_e": {"C1": -0.37, "C4": -0.43, "C5": -0.09, "C6": -0.15, "C8": -0.11, "C10": -0.16, "C12": 0.47, "O14": -1.07, "C15": -0.18}, "work_function_eV": {"clean": 4.27, "with_it": 4.05}, "d_band_centre_of_the_bonded_atoms_when_clean_eV": -0.13, "largest_move_of_a_slab_atom_Å": 0.27, "wavenumbers_cm-1": "126 137 169 217 236 265 303 337 374 416 446 462 487 504 572 600 622 655 714 754 799 806 840 848 887 940 963 1017 1028 1086 1112 1141 1215 1240 1266 1292 1355 1368 1411 1435 1472 2794 2823 2865 2901 3007 3077 3120", "poses_and_their_eV_above_it_on_the_structures_mesh": [["C to 2 Mo (×2); C to 1 Mo (×5); O to 2 Mo", 0.0], ["C to 2 Mo (×2); H to 1 Mo; C to 1 Mo (×5); O to 2 Mo", 0.05], ["C to 1 Mo (×6); C to 2 Mo; O to 2 Mo", 0.08], ["C to 2 Mo (×2); C to 1 Mo (×4); O to 3 Mo", 0.16], ["C to 2 Mo (×4); C to 1 Mo (×3); O to 2 Mo", 0.44]], "structure_Å": "C1 0.00 0.00 1.49; H2 -0.61 -0.70 2.11; H3 -0.36 1.05 1.56; C4 1.43 -0.19 1.46; C5 1.90 -1.50 1.96; C6 1.03 -2.59 2.35; H7 -0.03 -2.44 2.56; C8 1.57 -3.90 2.44; H9 0.90 -4.73 2.66; C10 2.92 -4.16 2.12; H11 3.26 -5.20 2.17; C12 3.95 -3.07 2.23; H13 4.46 -2.99 3.21; O14 5.03 -3.34 1.27; C15 3.25 -1.84 1.75; H16 3.90 -1.00 1.45; Mo(s) 0.81 -0.67 -0.64; Mo(s) -1.78 -0.14 0.06; Mo(s) 2.54 1.20 0.12; Mo(s) 1.84 -3.11 0.23; Mo(s) 4.26 -3.63 -0.69; Mo(s) 5.97 -1.75 0.07"}, "run_times": ["a search for a fragment's poses with the learned potential PET-MAD (100 atoms): 815 s on 16 vCPUs (AMD EPYC).", "relaxations with a learned potential, and not DFT (100 atoms): 28 s on one shared H100.", "rev-vdW-DF2 relaxation of a slab, 6 runs (84 to 100 atoms): 71 to 544 s each on 16 vCPUs (AMD EPYC, Intel Xeon).", "rev-vdW-DF2 single point on a slab, with a search for lower electronic states, 3 runs (84 to 100 atoms): 55 to 929 s each on 16 vCPUs (AMD EPYC, Intel Xeon).", "r²SCAN+rVV10 single point on a slab, with a search for lower electronic states, 2 runs (84 to 100 atoms): 183 to 381 s each on 16 vCPUs (AMD EPYC, Intel Xeon).", "optB88-vdW single point on a slab, with a search for lower electronic states, 2 runs (84 to 100 atoms): 81 to 168 s each on 16 vCPUs (Intel Xeon).", "RPBE single point on a slab, with a search for lower electronic states, 2 runs (84 to 100 atoms): 144 to 168 s each on 16 vCPUs (Intel Xeon).", "rev-vdW-DF2 force constants of an adsorbate by finite differences in the DFT code, 3 runs (100 atoms): 1,029 to 2,445 s each on 16 vCPUs (AMD EPYC, Intel Xeon)."]}